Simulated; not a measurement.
{"formula": "Sr6Ca2CoFe7O24", "space_group": "Cmm2", "property": "orbital make-up of the electronic states", "method": {"name": "r²SCAN+U (U = 2.3 eV on Co and 2.5 eV on Fe), with Löwdin's projections of the states", "program": "our DFT code", "known_error": "In our tests on eleven compounds of Cr to Ni, VASP's U, which acts on other orbitals than our DFT code's, gave the d states 1 to 9 points more of the valence edge, in one made the lowest empty state another band's, and moved the d states' centre up by up to 0.4 eV and the anion's p down by up to 0.6 in the five where those were compared, while another choice of orbitals often changes a share by 10 to 60% of itself."}, "notes": ["Our DFT code projects the states on free atoms' orbitals, made orthogonal by Löwdin's method, and our own script averages over energy, so counts and shares are approximate.", "A shell's centre is the mean energy of the middle 80% of its filled states, over all its element's atoms, and its marks are the means around their 10% and 90% points. Its count includes its share of the bonds, so a formally empty shell has one too.", "What a shell has below the lowest energy that is counted, as in the 2s bands of N, O and F, is left out, so its count can be short.", "Energies are from the Fermi level, and states are counted down to −12 eV. A shell may have gaps between its marks, so its centre is a mean and needn't be a level. Weight in a distant band can pull a mark far out, and the centre too.", "The U lowers the filled states of the shell that it acts on and raises the empty ones, so these figures depend on its size.", "Densities of states are of both spins, and are converged to about 5%, except beside narrow peaks and in dips. Those at the Fermi level are averaged over about 0.1 eV, so beside a steep edge they take in its tail.", "The rest of the states lies in shells that aren't named, such as most elements' outer s, or in no orbital, as between the atoms. Most metals' empty p shells aren't projected on, so their neighbours' counts and shares take in part of that weight.", "The empty d shells of Sr and Ca are projected on for the shares, and not for the counts.", "The d shells of Sr and Ca are wide enough to take in part of the neighbours' states, so their weight at the Fermi level can be too high.", "The remaining notes are on the crystal's structure and ground state.", "r²SCAN+U can choose the wrong magnetic order, or give one to a crystal that really has none."], "caution": "The crystal's structure or ground state is in some doubt; see the notes after the results.", "structure": {"cell": {"a": 10.855, "b": 10.865, "c": 7.633}, "sites": [["Sr", "4d", 0.2502, 0, 0], ["Sr", "4d", 0.25, 0, 0.4964], ["Sr", "4e", 0, 0.2502, -0.0006], ["Ca", "4e", 0, 0.2512, 0.493], ["Co", "2a", 0, 0, 0.249], ["Fe", "2a", 0, 0, 0.7454], ["Fe", "2b", 0, 0.5, 0.2495], ["Fe", "2b", 0, 0.5, 0.7465], ["Fe", "4c", 0.25, 0.25, 0.2497], ["Fe", "4c", 0.25, 0.25, 0.7466], ["O", "2a", 0, 0, 0.0109], ["O", "2a", 0, 0, 0.4856], ["O", "2b", 0, 0.5, 0.4978], ["O", "2b", 0, 0.5, 0.9985], ["O", "4c", 0.25, 0.25, 0.5004], ["O", "4c", 0.25, 0.25, 0.9959], ["O", "8f", 0.1224, 0.124, 0.745], ["O", "8f", 0.1276, 0.1305, 0.2517], ["O", "8f", 0.1237, 0.3746, 0.2517], ["O", "8f", 0.1238, 0.3745, 0.7449]], "relaxed_in": "r²SCAN+U (U = 2.3 eV on Co and 2.5 eV on Fe)", "starting_structure": "a calculated one from the Materials Project"}, "values": {"filled_shells": {"Co 3d": {"electrons_per_atom": 6.7, "centre_eV": -5.25, "lower_mark_eV": -7.4, "upper_mark_eV": -1.8}, "Fe 3d": {"electrons_per_atom": 5.6, "centre_eV": -6.05, "lower_mark_eV": -7.5, "upper_mark_eV": -2.4}, "O 2p": {"electrons_per_atom": 5.1, "centre_eV": -2.7, "lower_mark_eV": -5.8, "upper_mark_eV": -0.9}}, "states_at_the_fermi_level_per_eV_per_atom": 0.1, "mean_states_per_eV_per_atom_in_ranges_from_the_fermi_level": {"−1.5 to 0 eV": 0.62, "−0.3 to 0 eV": 0.15, "0 to 0.3 eV": 0.1, "0 to 1.5 eV": 0.16}, "shares_at_the_fermi_level_percent": {"O 2p": 72, "Fe 3d": 19, "Co 3d": 3, "the rest": 6}, "states_at_the_fermi_level_per_eV_per_atom_of_its_element": {"Sr 4d": 0.002, "Ca 3d": 0.001, "Co 3d": 0.1, "Fe 3d": 0.11, "O 2p": 0.12}}, "ground_state": {"method": "r²SCAN+U", "program": "our DFT code", "energy_above_hull_meV_per_atom": 27, "magnetic_order": "ferromagnetic"}, "notes_on_the_results": {"notes": ["Within 1.5 eV of the Fermi level the density of states, per eV and atom and averaged over about 0.1 eV, is highest (1.17) at −1.40 eV. It stays above half of that from −2.88 to −0.73 eV, which reaches beyond those 1.5 eV. Within 1.5 eV of the Fermi level it is lowest (0.090) at +0.45 eV.", "The remaining notes are on the crystal's structure and ground state.", "The electrons with a U may settle in several states, and this is the lowest that a search found in this cell.", "The crystal comes out as a metal with its U, which suits insulators: a U favours moments, and an order of charges or orbitals that would open a gap can be missed."]}, "run_times": {"this_property": ["Our DFT code, r²SCAN+U single point with density of states, 2 runs (40 atoms, 5×5×5 k-mesh, 9×9×9 k-mesh for the density of states, spin-polarised): 16 to 26 min each on 16 vCPUs (Intel Xeon).", "Of these, the runs added for the analysis of the shells (methods run: r²SCAN+U) used 6.9 vCPU-hours.", "Of these, the runs added for the analysis of the Fermi level (methods run: r²SCAN+U) used 4.3 vCPU-hours.", "A calculation may also rest on runs that weren't added for it."]}}